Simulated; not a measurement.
{"formula": "C12H12AgN3O3S", "space_group": "P-1", "property": "band gap under pressure", "method": {"name": "r²SCAN+rVV10, from cells of slightly less and more volume with the shape and atoms relaxed, at 0 K", "program": "dft", "known_error": "In our tests of r²SCAN on nine mostly stiff crystals without moments, the gap's dE/d ln V was on average 1.0 eV from the measured one and its dE/dP 7 meV per GPa, though a soft crystal's error per GPa can be many times that."}, "notes": ["Its molecules, chains or layers are only weakly bound to one another, so the modulus, and any slope per GPa, is rough.", "The remaining notes are on the crystal's structure and ground state.", "r²SCAN+rVV10 puts Cu's and Ag's filled d levels too high, so such a compound's gap is typically 0.6 to 1.1 eV too narrow, and can close."], "caution": "Some of these results are doubtful; see the notes after them.", "structure": {"cell": {"a": 7.502, "b": 7.843, "c": 12.008, "alpha": 88.41, "beta": 77.82, "gamma": 69.57}, "sites": [["Ag", "2i", 0.2225, 0.3275, 0.2208], ["C", "2i", 0.061, 0.7717, 0.9043], ["C", "2i", 0.0827, 0.7646, 0.1006], ["C", "2i", 0.0928, 0.267, 0.8747], ["C", "2i", 0.0884, 0.7844, 0.5848], ["C", "2i", 0.1436, 0.4785, 0.5752], ["C", "2i", 0.1611, 0.7827, 0.9869], ["C", "2i", 0.1838, 0.2754, 0.9624], ["C", "2i", 0.1847, 0.7749, 0.1932], ["C", "2i", 0.225, 0.7711, 0.4844], ["C", "2i", 0.2824, 0.4521, 0.475], ["C", "2i", 0.3232, 0.6015, 0.4267], ["C", "2i", 0.4696, 0.5806, 0.3176], ["O", "2i", 0.3597, 0.0881, 0.6305], ["O", "2i", 0.386, 0.0372, 0.2964], ["O", "2i", 0.3798, 0.8529, 0.7337], ["N", "2i", 0.0457, 0.6417, 0.6298], ["N", "2i", 0.1092, 0.256, 0.0716], ["N", "2i", 0.4489, 0.9682, 0.689], ["H", "2i", 0.0102, 0.9145, 0.6315], ["H", "2i", 0.0852, 0.7998, 0.2766], ["H", "2i", 0.1183, 0.788, 0.8157], ["H", "2i", 0.109, 0.3638, 0.6129], ["H", "2i", 0.1601, 0.2813, 0.7875], ["H", "2i", 0.2508, 0.8799, 0.1798], ["H", "2i", 0.2583, 0.8898, 0.4527], ["H", "2i", 0.2969, 0.8081, 0.9616], ["H", "2i", 0.3206, 0.3, 0.9452], ["H", "2i", 0.3581, 0.3161, 0.4361], ["H", "2i", 0.4065, 0.5458, 0.6864], ["H", "2i", 0.5185, 0.6968, 0.3073], ["S", "2i", 0.3808, 0.555, 0.1906]], "relaxed_in": "r²SCAN+rVV10", "starting_structure": "a measured one from the Crystallography Open Database"}, "values": {"gap_slope_with_pressure_meV_per_GPa": -65.2, "gap_slope_with_log_volume_eV": 0.85, "least_direct_gap_slope_with_log_volume_eV": 0.44, "hydrostatic_bulk_modulus_GPa": 13.1}, "ground_state": {"method": "r²SCAN+rVV10", "program": "dft", "energy_above_hull_meV_per_atom": 352, "band_gap_eV": 2.97, "magnetic_order": "none"}, "notes_on_the_results": {"notes": ["With 2% less and more volume (steps of 0.02 in ln V), and the shape and atoms relaxed, the pressure changes by +0.29 and −0.24 GPa, which is a bulk modulus of 13.1 GPa. Each 1% of volume changes a by 0.37%, b by 0.16% and c by 0.25%, and the angles too.", "The r²SCAN+rVV10 gap changes by −17 meV when squeezed and by +17 meV when stretched, so dE/d ln V is 0.85 eV and dE/dP is −65.2 meV per GPa.", "The least direct gap changes by −9 meV when squeezed and by +9 meV when stretched, so its dE/d ln V is 0.44 eV and its dE/dP is −33.4 meV per GPa.", "A slope of under 1 eV in the volume is within the method's error, so even its sign is unsure.", "The remaining notes are on the crystal's structure and ground state.", "Its volume ends 7% smaller than in the measured structure from which it began. The calculation leaves out thermal and zero-point expansion."]}, "run_times": {"this_property": ["r²SCAN+rVV10 relaxation in a fixed cell, 9 runs (64 atoms, 75 k-points): from 39 s (1 step) to 2.8 min (11 steps) on 16 vCPUs (AMD EPYC), summing to 17 min.", "r²SCAN+rVV10 single point with band energies, 3 runs (64 atoms, 18 k-points, bands at 38 k-points): 17 to 23 s each on 16 vCPUs (AMD EPYC), summing to 59 s.", "Together these used 4.7 vCPU-hours."]}}